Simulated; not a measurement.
{"series": "Adatoms on Pt(111) with a quarter monolayer of Cl", "what_changes": "the adatom", "about": "These values are gathered from the members' own records, and the series may have further members that aren't given here. A pair of members is compared in the methods that have both. The methods disagree on it if two put it in opposite orders, each by more than any stated margin, and it's otherwise too close to tell if one is within that margin. Signs are counted likewise. A percentage is null where the mean size is within the margin. Agreement between methods doesn't show that they're right.", "quantities": [{"quantity": "barrier for hopping, in the easiest direction, in eV", "methods_and_checks": ["Plane-wave PAW in the DFT code. Sites and paths were searched on a learned potential that was corrected to each member's first method, and were converged in every semilocal one, while any hybrid's values are single points. A barrier for hopping is the highest saddle on the lowest route that was found from the adatom's lowest site to a copy of it, less that site's energy. On flat faces, mostly of metals, r²SCAN+rVV10's barriers have a median error of 26% against 87 measurements, which misses our mark of 20%. No strained, capped, alloyed or partly covered metal was among them."], "members": [{"member": "Co", "note": "Its own record lists a doubt. In RPBE its slab has a lower, reconstructed top layer, from which any adsorption energy counts.", "PBEsol": 0.367, "r²SCAN+rVV10": 0.32}, {"member": "Cu", "note": "Its own record lists a doubt. In RPBE its slab has a lower, reconstructed top layer, from which any adsorption energy counts.", "PBEsol": 0.674, "r²SCAN+rVV10": 0.64, "RPBE": 0.439}, {"member": "Mo", "note": "Its own record lists a doubt.", "PBEsol": 0.484, "r²SCAN+rVV10": 0.431}], "agreement": {"margin": 0.02, "all methods": {"on_each_member's_sign": {"agree": 3, "disagree": 0}, "on_each_pair's_order": {"agree": 3, "disagree": 0}}, "r²SCAN+rVV10 against PBEsol": {"on_each_member's_sign": {"agree": 3, "disagree": 0}, "on_each_pair's_order": {"agree": 3, "disagree": 0}, "mean_difference": -0.0447, "mean_absolute_difference_as_percent_of_the_mean_size": 8.8, "mean_absolute_difference_in_changes_between_members_as_percent_of_their_mean_size": 6.2}}}, {"quantity": "adsorption energy, in eV", "methods_and_checks": ["Plane-wave PAW in the DFT code. Sites and paths were searched on a learned potential that was corrected to each member's first method, and were converged in every semilocal one, while any hybrid's values are single points. An adsorption energy is from the clean slab and the free atom, and is negative where the atom binds. Against 26 measured adsorption energies of metal atoms, nearly all on metals, r²SCAN+rVV10's median error is 26% (0.53 eV; always guessing the measured median gives 15%), and it binds too strongly in 21. That misses our mark of 10%."], "members": [{"member": "Co", "note": "Its own record lists a doubt. In RPBE its slab has a lower, reconstructed top layer, from which any adsorption energy counts.", "PBEsol": -5.982, "r²SCAN+rVV10": -5.76, "RPBE": -4.823}, {"member": "Cu", "note": "Its own record lists a doubt. In RPBE its slab has a lower, reconstructed top layer, from which any adsorption energy counts.", "PBEsol": -4.712, "r²SCAN+rVV10": -4.895, "RPBE": -3.824}, {"member": "Mo", "note": "Its own record lists a doubt.", "PBEsol": -8.179, "r²SCAN+rVV10": -7.279}, {"member": "Ru", "note": "Its own record lists a doubt, and the adatom is only metastable on the surface.", "PBEsol": -6.915, "r²SCAN+rVV10": -6.112}, {"member": "W", "note": "Its own record lists a doubt, and the adatom is only metastable on the surface. A rearranged structure has an adsorption energy of -10.37 eV in PBEsol. In PBEsol and RPBE its slab has a lower, reconstructed top layer, from which any adsorption energy counts.", "PBEsol": -6.029, "r²SCAN+rVV10": -5.361, "RPBE": -5.28}, {"member": "Pt", "note": "Its own record lists a doubt, and the adatom is only metastable on the surface. A rearranged structure has an adsorption energy of -6.26 eV in PBEsol. In RPBE its slab has a lower, reconstructed top layer, from which any adsorption energy counts.", "PBEsol": -6.146, "r²SCAN+rVV10": -5.9, "RPBE": -4.819}], "agreement": {"margin": 0.02, "all methods": {"on_each_member's_sign": {"agree": 6, "disagree": 0}, "on_each_pair's_order": {"agree": 12, "disagree": 2, "too_close_to_tell": 1}}, "r²SCAN+rVV10 against PBEsol": {"on_each_member's_sign": {"agree": 6, "disagree": 0}, "on_each_pair's_order": {"agree": 14, "disagree": 1}, "mean_difference": 0.443, "mean_absolute_difference_as_percent_of_the_mean_size": 8.0, "mean_absolute_difference_in_changes_between_members_as_percent_of_their_mean_size": 37.4}, "RPBE against PBEsol": {"on_each_member's_sign": {"agree": 4, "disagree": 0}, "on_each_pair's_order": {"agree": 4, "disagree": 1, "too_close_to_tell": 1}, "mean_difference": 1.03, "mean_absolute_difference_as_percent_of_the_mean_size": 18.0, "mean_absolute_difference_in_changes_between_members_as_percent_of_their_mean_size": 46.1}}}]}